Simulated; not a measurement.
{"material": "amorphous SiO₂/largely crystalline HfO₂ with an oxide layer of 75% Ti and 25% Tc", "family": "dipole layers between amorphous silica and largely crystalline hafnia", "design": {"dopant": "Tc", "codopant": "Ti", "share": 75}, "added_cations_1e14_per_cm2": {"Tc": 1.81, "Ti": 5.44}, "method": "Learned potentials made this structure. NEP89 quenched the two films, and PET-MAD relaxed them, and then, with every mass set to 25 u, melted the middle of the stack at 5000 K, held it at 3200 K for 4.5 ps, cooled it to 1400 K in 9 ps and then to 100 K, and relaxed it. r²SCAN at 500 eV (PAW, Γ point, dipole correction) then relaxed it for up to 12 steps, towards 0.12 eV/Å. Atoms tagged 0 stayed where the potentials put them, and those tagged 2 moved as one body. The undoped stacks' and crystalline oxides' values were calculated beforehand in the DFT code, with the same PAW files. A threshold shift is the vacuum step of a blank, which is the same stack with a layer of HfO₂, less this stack's. In trials with Tc alone, no chain of bonds joined the silica to the hafnia in 8 of 11 cells. The shift of such a cell is that of two separate faces with the oxide between them, and not of a bonded gate stack.", "check_against_measurements": "This method missed its check: for six elements, differences between mean shifts were 0.32 V off, where 0.25 was allowed and predicting no change gives 0.44. That supports a large change's direction, and not its size. The other quantities are unchecked. No measured shift was compared for Tc. Measured with Ti alone, in other stacks: about +0.25 V for 1 nm of its oxide (Maeng et al., Applied Physics Letters 96, 082905, 2010).", "limits": "There is no silicon channel, gate metal or fixed charge, and the layer was put at the interface by hand. The potentials have no explicit long-range electrostatics. PET-MAD's energies favour large dipoles more than r²SCAN's do, so it probably exaggerates differences between layers. The slab's free faces can set its gap. The melt's height is fixed by an assumed volume for each oxide, which the added thickness mostly repeats.", "note": "This is one small glass. Its step scatters from glass to glass by 0.6 to 1.2 V, depending on the layer, so only the mean of many is a prediction. A state's shares are as the DFT code divides it among the atoms, and another division would give other shares.", "zero_of_the_shifts": "The blank only adds HfO₂ to HfO₂, which should shift nothing, yet its vacuum step lies 0.26 ± 0.05 V from that of the stack with no layer, for an unknown cause. So the zero of these shifts is unsure by about that much, and those from the blank were mostly more negative than the measured ones.", "threshold_shift_of_all_cells_V": {"mean": -0.349, "standard_error": 0.079, "cells": 114, "mean_from_the_stack_with_no_layer": -0.101}, "left_out_of_the_mean_because": "the gap was under 0.2 eV", "r2SCAN": {"vacuum_step_hafnia_less_silica_eV": -0.177, "slab_gap_eV": 0.062, "highest_filled_state_shares": {"O": 0.95, "Si": 0.0, "Hf": 0.04, "Ti": 0.0, "Tc": 0.0}, "lowest_empty_state_shares": {"O": 0.48, "Si": 0.03, "Hf": 0.0, "Ti": 0.0, "Tc": 0.5}, "threshold_shift_V": -1.5, "largest_force_left_eV_per_angstrom": 0.106, "dopants": {"Tc": {"effective_coordination_number": 3.86, "oxygen_bond_angstrom": 1.71, "share_of_its_oxygens_on_Si": 0.25, "share_of_its_oxygens_on_Hf": 0.12}, "Ti": {"effective_coordination_number": 4.87, "oxygen_bond_angstrom": 1.923, "share_of_its_oxygens_on_Si": 0.23, "share_of_its_oxygens_on_Hf": 0.65}}, "Si_O_Si_bridges": 42, "oxygens_on_one_Si": 12, "O_O_bonds": 0}, "structure_from_the_learned_potentials": {"cell_angstrom": [10.5, 10.5, 30.0], "elements": "O O O O Si O O Si Si Si O O Si O O O O Si Si O O O O O Si Si O Si O O O O O Si Si Si O Si Si Si Si O O O O O O Si O O O O O O O O O O Si Si Si O O Si O O Si O O O Si O O O Hf O O Hf O O O Hf O O Hf O Hf Hf O O O O Hf Hf Hf O O O Hf Hf O O O O O O O Hf Hf Hf Hf O O Hf Hf O O O O Hf O O Hf Hf O Hf O Hf O O O Hf O O O O O O Hf O O O O O O Ti Ti Tc O Tc O O Ti O Ti O O O O O O O O O O Ti O Ti O O O", "tags": "010010111110011101101110100110101000000001110010011010100001000001101110212112121222212221121112211222222211111112221111121121121212121222221211111111111111111111111111111", "positions_angstrom": [[6.782, 2.084, 7.543], [9.592, 8.594, 10.496], [2.41, 1.189, 8.34], [6.141, 0.869, 5.303], [0.528, 6.442, 12.493], [6.708, 7.78, 6.572], [4.744, 6.442, 9.45], [9.993, 10.041, 11.189], [10.234, 5.325, 9.847], [5.522, 7.282, 10.599], [3.156, 5.463, 15.028], [4.824, 8.987, 5.424], [7.979, 6.825, 6.99], [5.627, 0.263, 12.407], [5.515, 6.294, 16.124], [8.822, 5.996, 10.286], [10.348, 5.186, 8.225], [2.31, 0.253, 9.81], [8.491, 7.551, 9.902], [9.706, 1.882, 7.946], [1.023, 0.094, 10.867], [7.449, 7.844, 13.691], [10.279, 3.784, 10.468], [5.014, 4.557, 7.74], [5.03, 10.371, 10.971], [10.426, 5.354, 6.61], [1.465, 5.712, 6.158], [0.686, 4.773, 17.336], [2.31, 9.25, 9.228], [2.702, 5.34, 8.435], [0.734, 6.176, 10.865], [10.083, 3.88, 6.053], [7.508, 1.128, 14.828], [9.359, 0.531, 8.78], [7.016, 2.098, 5.93], [4.957, 0.007, 6.031], [5.346, 5.989, 5.482], [6.513, 0.741, 8.4], [1.21, 9.049, 8.063], [5.143, 7.518, 6.091], [9.977, 2.309, 6.399], [7.006, 7.883, 10.344], [9.361, 9.879, 12.669], [9.846, 5.644, 17.265], [9.336, 6.486, 6.114], [7.905, 10.429, 8.418], [3.574, 0.573, 10.723], [2.366, 6.455, 7.308], [0.948, 1.643, 6.064], [4.8, 8.739, 10.873], [5.998, 0.704, 9.928], [7.331, 5.355, 7.179], [9.925, 7.438, 13.103], [8.602, 1.874, 5.59], [4.368, 4.013, 10.362], [1.222, 7.476, 7.854], [6.362, 3.542, 5.53], [3.753, 7.246, 6.954], [2.174, 0.802, 6.744], [3.324, 6.278, 13.661], [5.979, 4.816, 6.46], [10.334, 9.829, 8.339], [5.356, 10.391, 7.629], [4.13, 4.898, 9.056], [1.809, 9.721, 6.716], [1.916, 6.893, 13.135], [4.942, 4.635, 11.812], [3.577, 0.885, 5.924], [9.247, 0.766, 10.382], [3.604, 5.101, 12.572], [8.903, 8.604, 13.68], [8.545, 7.534, 8.309], [7.652, 5.65, 22.87], [0.391, 1.893, 18.939], [2.4, 6.769, 23.167], [2.452, 7.052, 21.082], [5.942, 9.549, 20.739], [9.402, 1.517, 23.168], [1.369, 8.43, 15.638], [7.65, 8.176, 22.678], [7.541, 7.055, 19.057], [4.15, 4.185, 24.267], [4.142, 2.928, 22.684], [5.9, 8.141, 24.63], [2.4, 1.52, 23.168], [4.132, 9.953, 19.032], [5.902, 6.767, 23.162], [4.149, 9.434, 24.265], [2.403, 5.335, 24.697], [9.314, 0.718, 17.213], [8.476, 2.929, 12.657], [0.647, 8.175, 22.681], [7.656, 8.438, 20.52], [2.4, 0.488, 19.36], [4.211, 3.224, 20.502], [5.903, 5.333, 24.69], [0.648, 2.926, 22.686], [2.393, 9.512, 20.802], [4.289, 1.532, 16.667], [5.901, 1.518, 23.167], [9.401, 2.89, 24.638], [2.398, 8.142, 24.636], [5.9, 0.082, 24.693], [2.401, 0.084, 24.694], [4.15, 0.403, 22.875], [7.65, 2.925, 22.683], [5.884, 4.386, 20.92], [9.244, 5.856, 19.228], [7.658, 3.215, 20.573], [0.601, 3.142, 20.559], [4.168, 8.476, 20.533], [2.444, 4.291, 20.741], [7.755, 9.845, 18.932], [0.65, 9.431, 24.266], [7.651, 9.43, 24.264], [9.401, 0.08, 24.695], [0.05, 4.913, 13.008], [9.35, 9.624, 20.782], [5.903, 7.0, 21.027], [6.11, 1.783, 13.525], [9.338, 7.076, 20.993], [7.651, 0.401, 22.876], [2.474, 5.866, 19.445], [6.0, 0.552, 19.282], [9.4, 8.139, 24.633], [0.61, 8.474, 20.56], [0.722, 4.472, 18.971], [7.652, 4.184, 24.263], [5.868, 1.822, 20.994], [9.4, 5.333, 24.692], [4.265, 1.941, 18.938], [0.651, 4.182, 24.27], [2.362, 1.782, 20.936], [5.9, 2.893, 24.635], [0.682, 7.016, 19.213], [0.651, 0.399, 22.875], [0.653, 5.648, 22.877], [2.399, 2.892, 24.64], [9.403, 6.766, 23.164], [4.142, 8.178, 22.681], [9.407, 4.333, 20.685], [4.15, 5.652, 22.876], [9.476, 1.757, 21.026], [0.568, 3.364, 16.522], [2.184, 5.492, 17.334], [9.296, 0.472, 19.389], [5.938, 5.752, 19.585], [1.968, 9.859, 14.99], [6.413, 9.096, 15.819], [10.062, 3.326, 12.253], [8.982, 9.307, 15.143], [5.788, 3.497, 12.537], [6.0, 7.645, 14.9], [0.588, 9.965, 19.09], [7.789, 10.425, 16.087], [4.672, 1.773, 14.726], [4.383, 3.528, 16.592], [3.534, 10.137, 15.685], [7.462, 4.651, 19.079], [2.298, 1.161, 17.375], [4.437, 7.45, 13.87], [0.846, 0.701, 15.304], [6.05, 0.791, 17.22], [0.669, 2.173, 12.704], [5.759, 6.061, 11.677], [4.04, 5.23, 16.58], [2.104, 9.695, 13.326], [0.472, 1.61, 17.018], [4.176, 7.097, 19.087], [7.756, 1.78, 19.217], [4.367, 4.739, 18.981]]}, "structure_after_r2SCAN": {"cell_angstrom": [10.5, 10.5, 30.0], "elements": "O O O O Si O O Si Si Si O O Si O O O O Si Si O O O O O Si Si O Si O O O O O Si Si Si O Si Si Si Si O O O O O O Si O O O O O O O O O O Si Si Si O O Si O O Si O O O Si O O O Hf O O Hf O O O Hf O O Hf O Hf Hf O O O O Hf Hf Hf O O O Hf Hf O O O O O O O Hf Hf Hf Hf O O Hf Hf O O O O Hf O O Hf Hf O Hf O Hf O O O Hf O O O O O O Hf O O O O O O Ti Ti Tc O Tc O O Ti O Ti O O O O O O O O O O Ti O Ti O O O", "tags": "010010111110011101101110100110101000000001110010011010100001000001101110212112121222212221121112211222222211111112221111121121121212121222221211111111111111111111111111111", "positions_angstrom": [[6.782, 2.084, 7.543], [9.604, 8.643, 10.509], [2.41, 1.189, 8.34], [6.141, 0.869, 5.303], [0.876, 6.694, 12.381], [6.708, 7.78, 6.572], [4.741, 6.443, 9.414], [10.048, 10.094, 11.178], [10.32, 5.447, 9.827], [5.558, 7.275, 10.544], [3.268, 5.972, 14.994], [4.824, 8.987, 5.424], [7.979, 6.825, 6.99], [5.7, 0.154, 12.368], [5.766, 6.47, 16.047], [8.906, 6.052, 10.317], [10.348, 5.186, 8.225], [2.348, 0.256, 9.792], [8.518, 7.595, 9.908], [9.706, 1.882, 7.946], [1.06, 0.157, 10.831], [7.787, 7.858, 13.674], [10.484, 3.92, 10.54], [5.014, 4.557, 7.74], [5.056, 10.333, 10.943], [10.426, 5.354, 6.61], [1.465, 5.712, 6.158], [0.745, 5.135, 17.026], [2.312, 9.247, 9.223], [2.702, 5.34, 8.435], [0.853, 6.342, 10.753], [10.083, 3.88, 6.053], [7.628, 1.209, 14.644], [9.359, 0.531, 8.78], [7.016, 2.098, 5.93], [4.957, 0.007, 6.031], [5.346, 5.989, 5.482], [6.513, 0.741, 8.4], [1.21, 9.049, 8.063], [5.143, 7.518, 6.091], [9.977, 2.309, 6.399], [7.027, 7.92, 10.308], [9.548, 9.967, 12.694], [9.966, 6.092, 16.898], [9.336, 6.486, 6.114], [7.905, 10.429, 8.418], [3.619, 0.572, 10.689], [2.366, 6.455, 7.308], [0.948, 1.643, 6.064], [4.802, 8.717, 10.779], [6.013, 0.714, 9.922], [7.331, 5.355, 7.179], [10.296, 7.599, 13.125], [8.602, 1.874, 5.59], [4.35, 4.025, 10.37], [1.222, 7.476, 7.854], [6.362, 3.542, 5.53], [3.753, 7.246, 6.954], [2.174, 0.802, 6.744], [3.647, 6.468, 13.549], [5.979, 4.816, 6.46], [10.334, 9.829, 8.339], [5.356, 10.391, 7.629], [4.13, 4.898, 9.056], [1.809, 9.721, 6.716], [2.356, 7.108, 12.758], [5.104, 4.599, 11.766], [3.577, 0.885, 5.924], [9.264, 0.793, 10.375], [3.901, 5.077, 12.716], [9.174, 8.706, 13.743], [8.545, 7.534, 8.309], [7.778, 6.166, 22.551], [0.519, 2.313, 18.647], [2.526, 7.285, 22.848], [2.562, 7.557, 20.756], [6.085, 10.029, 20.434], [9.528, 2.033, 22.849], [1.488, 8.55, 15.313], [7.776, 8.692, 22.359], [7.639, 7.494, 18.728], [4.276, 4.701, 23.948], [4.268, 3.444, 22.365], [6.026, 8.657, 24.311], [2.526, 2.036, 22.849], [4.241, 10.42, 18.741], [6.028, 7.283, 22.843], [4.275, 9.95, 23.946], [2.529, 5.851, 24.378], [9.444, 1.109, 16.974], [8.945, 3.189, 12.862], [0.773, 8.691, 22.362], [7.785, 8.895, 20.187], [2.503, 0.948, 19.105], [4.336, 3.7, 20.172], [6.029, 5.849, 24.371], [0.774, 3.442, 22.367], [2.514, 10.008, 20.536], [4.394, 1.809, 16.46], [6.027, 2.034, 22.848], [9.527, 3.406, 24.319], [2.524, 8.658, 24.317], [6.026, 0.598, 24.374], [2.527, 0.6, 24.375], [4.276, 0.919, 22.556], [7.776, 3.441, 22.364], [5.988, 4.892, 20.55], [9.384, 6.275, 18.91], [7.776, 3.696, 20.265], [0.693, 3.618, 20.261], [4.286, 8.958, 20.232], [2.56, 4.778, 20.325], [7.884, 10.26, 18.552], [0.776, 9.947, 23.946], [7.777, 9.946, 23.944], [9.527, 0.596, 24.376], [0.553, 5.104, 12.984], [9.466, 10.115, 20.454], [6.041, 7.494, 20.688], [6.154, 1.734, 13.413], [9.47, 7.568, 20.631], [7.777, 0.917, 22.557], [2.6, 6.37, 19.102], [6.141, 1.01, 19.016], [9.526, 8.655, 24.314], [0.744, 8.926, 20.235], [0.622, 4.879, 18.657], [7.778, 4.7, 23.944], [5.993, 2.33, 20.686], [9.526, 5.849, 24.373], [4.441, 2.391, 18.63], [0.777, 4.698, 23.951], [2.5, 2.295, 20.621], [6.026, 3.409, 24.316], [0.834, 7.462, 18.875], [0.777, 0.915, 22.556], [0.779, 6.164, 22.558], [2.525, 3.408, 24.321], [9.529, 7.282, 22.844], [4.268, 8.694, 22.362], [9.501, 4.831, 20.456], [4.276, 6.168, 22.556], [9.604, 2.251, 20.708], [0.607, 3.725, 16.197], [2.294, 5.693, 17.131], [9.43, 0.942, 19.089], [6.097, 6.258, 19.224], [2.152, 10.022, 14.855], [6.578, 9.266, 15.695], [10.473, 3.562, 12.317], [9.178, 9.449, 15.178], [6.028, 3.425, 12.334], [6.279, 7.77, 14.819], [0.742, 10.39, 18.764], [7.905, 10.625, 16.039], [4.633, 1.819, 14.487], [4.584, 3.782, 16.192], [3.591, 10.268, 15.786], [7.619, 5.089, 18.748], [2.424, 1.643, 17.119], [4.831, 7.574, 13.637], [1.016, 0.856, 15.149], [6.192, 1.098, 16.945], [1.009, 2.324, 12.674], [5.909, 6.009, 11.536], [4.248, 5.455, 16.478], [2.505, 9.969, 13.213], [0.59, 1.977, 16.755], [4.292, 7.548, 18.794], [7.886, 2.212, 18.936], [4.52, 5.171, 18.54]]}, "run_times": ["melt and quench of 2 cells with the learned potential PET-MAD, 64 runs (171 atoms): 2,274 to 5,690 s each on 4 vCPUs (AMD EPYC, Intel Xeon).", "r²SCAN relaxation, 128 runs (171 atoms): 137 to 883 s each on 16 vCPUs (AMD EPYC, Intel Xeon).", "HSE06 single point, 3 runs (171 atoms): 1,009 to 1,162 s each on 16 vCPUs (AMD EPYC)."]}